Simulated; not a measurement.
{"formula": "Ba3Mn2ScO9", "space_group": "P6_3/mmc", "property": "lattice thermal conductivity", "of": {"temperature_K": 300}, "method": {"name": "the phonons' Boltzmann equation with three-phonon, four-phonon and isotope scattering but none by electrons or spins, and wave-like tunnelling between branches, on forces from r²SCAN+U", "program": "The DFT code, phono3py 4.13 and FourPhonon 1.3, with our own scripts for the force constants", "known_error": "In our test on six metals, against the lattice's part in published calculations that have the electrons' scattering, three came within 15% and three were about 2 to 4 times too high, and four carbides and nitrides that we checked for their high values were 4 to 9 times too high."}, "notes": ["The crystal is taken as perfectly ordered, and any mixing of its elements on one kind of site, as in a solid solution, would usually lower the conductivity, and greatly if their masses differ widely.", "The conductivity is a mean over directions, for the perfect lattice as it is at 0 K, whether or not that survives to this temperature.", "The force constants were fitted to the forces in 42 randomly displaced supercells, without the long-range forces of Born charges, which need a gap.", "The forces are those of the ferromagnetic state that was calculated, at 0 K. Heat that the spins carry is left out, and so is their scattering of phonons. That scattering would lower the lattice's part, above all where the spins are disordered.", "The strongest bonds set the cubic forces' share, which says little of a loosely held atom.", "The carriers' medians are weighted by the heat that each mode carries, and that of the free path needn't be the product of the other two. These medians follow whichever modes still carry the heat, so more scattering can raise them.", "Branches are counted from the lowest at each wavevector.", "The phonons' mesh has 147 wavevectors, and a listed mode's share of the heat is that of all its equivalent wavevectors together. The modes nearest Γ also stand for the longer waves that the mesh misses, so their shares, and those of the lowest frequencies, depend on the mesh.", "Tunnelling between branches is in the conductivity, and is left out of the shares of the heat and of the medians.", "An element's sites are numbered in the order in which the structure lists them.", "The heat capacity and the diffusivity too are the vibrations' alone.", "The supercells' electrons are smeared by 0.2 eV, which weakens any anomaly that comes from the Fermi surface.", "Wavevectors q are in the reciprocal axes of the conventional cell.", "The remaining notes are on the crystal's structure and ground state.", "r²SCAN+U can choose the wrong magnetic order, or give one to a crystal that really has none."], "caution": "Some of these results are doubtful; see the notes after them.", "structure": {"cell": {"a": 5.737, "c": 13.977}, "sites": [["Ba", "2b", 0, 0, 0.25], ["Ba", "4f", "1/3", "2/3", 0.0921], ["Mn", "4f", "1/3", "2/3", 0.6575], ["Sc", "2a", 0, 0, 0], ["O", "6h", 0.5218, 0.0436, 0.25], ["O", "12k", 0.1738, 0.3476, 0.5853]], "relaxed_in": "r²SCAN+U (U = 1.7 eV on Mn)", "starting_structure": "a guess, made by putting other elements into another crystal's structure, and relaxing or resizing it with learned potentials"}, "values": {"conductivity_W_per_m_K": 3.9, "conductivity_by_axis_W_per_m_K": {"a": 3.7, "b": 3.7, "c": 4.2}, "isotopically_pure_conductivity_W_per_m_K": 3.9, "conductivity_in_100_nm_grains_W_per_m_K": 2.6, "conductivity_by_axis_within_one_100_nm_grain_W_per_m_K": {"a": 2.5, "b": 2.5, "c": 2.8}, "frequency_below_which_heat_is_carried_in_100_nm_grains_cm-1": {"50%": 66, "90%": 232}, "percent_of_heat_by_the_lowest_three_branches_in_100_nm_grains": 52, "lattice_thermal_diffusivity_mm2_per_s": 1.5, "isochoric_heat_capacity_MJ_per_m3_K": 2.55, "heat_carriers": {"median_free_path_nm": 46, "median_speed_km_per_s": 3.1, "median_lifetime_ps": 13, "percent_of_heat_capacity_that_carries_half_the_heat": 0.44}, "frequency_below_which_heat_is_carried_cm-1": {"50%": 55, "90%": 184}, "percent_of_heat_by_frequency_cm-1": {"0 to 50": 40, "50 to 100": 41, "100 to 150": 3, "150 to 200": 7, "200 to 250": 3, "250 to 300": 1, "over 300": 4}, "percent_of_heat_by_branch": {"1": 18, "2": 26, "3": 21, "4": 3, "5": 8, "6": 1, "7 to 90": 23}, "modes_that_carry_the_most_heat": [{"branch": 3, "at": "q = (1/7, 0, 0)", "equivalent_wavevectors": 6, "frequency_cm-1": 56, "speed_km_per_s": 5.0, "lifetime_ps": 20, "percent_of_heat": 11.4}, {"branch": 2, "at": "q = (1/7, 0, 1/3)", "equivalent_wavevectors": 12, "frequency_cm-1": 44, "speed_km_per_s": 3.1, "lifetime_ps": 26, "percent_of_heat": 9.5}, {"branch": 2, "at": "q = (1/7, 0, 0)", "equivalent_wavevectors": 6, "frequency_cm-1": 34, "speed_km_per_s": 3.3, "lifetime_ps": 31, "percent_of_heat": 7.8}, {"branch": 1, "at": "q = (1/7, 0, 1/3)", "equivalent_wavevectors": 12, "frequency_cm-1": 42, "speed_km_per_s": 3.1, "lifetime_ps": 19, "percent_of_heat": 7.1}, {"branch": 5, "at": "q = (1/7, 0, 1/3)", "equivalent_wavevectors": 12, "frequency_cm-1": 66, "speed_km_per_s": 4.0, "lifetime_ps": 11, "percent_of_heat": 6.7}, {"branch": 3, "at": "q = (0, 0, 1/3)", "equivalent_wavevectors": 2, "frequency_cm-1": 48, "speed_km_per_s": 5.2, "lifetime_ps": 34, "percent_of_heat": 6.6}, {"branch": 1, "at": "q = (1/7, 0, 0)", "equivalent_wavevectors": 6, "frequency_cm-1": 30, "speed_km_per_s": 2.9, "lifetime_ps": 21, "percent_of_heat": 4.1}, {"branch": 1, "at": "q = (0, 0, 1/3)", "equivalent_wavevectors": 2, "frequency_cm-1": 26, "speed_km_per_s": 3.2, "lifetime_ps": 29, "percent_of_heat": 2.1}], "heat_capacity_weighted_anharmonic_linewidth_percent_of_frequency": 2.0, "cubic_forces_at_classical_thermal_displacements_percent_of_harmonic": 17, "four_phonon_percent_of_heat_carrying_phonons_scattering": 5, "tunnelling_percent_of_conductivity": 9}, "ground_state": {"method": "r²SCAN+U", "program": "dft", "energy_above_hull_meV_per_atom": 4, "magnetic_order": "ferromagnetic"}, "notes_on_the_results": {"notes": ["Those differ slightly, which adds to the error of any difference between the runs, and can by itself fail a check.", "In r²SCAN+U the crystal has no gap, or one of under 0.1 eV. Heat that electrons carry, which is most of a good metal's, is left out, and so is their scattering of phonons. In our test, InAs, InSb and black phosphorus, whose calculated gaps are under 0.1 eV, came within 13% of their measured conductivities. Cu, TiC and θ-TaN came within 15% of the lattice's part in published calculations that have that scattering, but W was 4 times as high. Al was about 2 to 3.5 times as high as published even without it. TiN, HfN, TaC and NbC, which were checked for their high values, were 4 to 9 times as high as published lattice parts.", "The conductivity would be 5% higher without four-phonon scattering, and unchanged in the relaxation-time approximation.", "Our own correction for the longest sound waves, which phono3py's mesh samples poorly, gives 20% of the conductivity.", "The grains' walls are taken to scatter every phonon. The conductivity in grains includes 0.34 W/(m K) of tunnelling, which was calculated again with the walls' scattering added to the modes' widths. The values by axis within one grain include tunnelling.", "Tunnelling isn't calculated again for the mean values without four-phonon scattering and with one isotope of each element, but is held at 0.34 W/(m K).", "By the fitted force constants, the lowest optical mode at Γ is 67 cm⁻¹, moving the atoms mostly perpendicular to c, with 67% of its kinetic energy on Ba (67% on Ba2) and 17% on O (16% on O2); and the lowest mode of the waves that double the cell, at A, is 39 cm⁻¹, moving the atoms mostly perpendicular to c, with 63% of its kinetic energy on Ba (42% on Ba2 and 20% on Ba1), 18% on O (13% on O2) and 13% on Mn. Under 40 cm⁻¹ the fit can be off by tens of cm⁻¹, and can hide a weak instability. A mode can be low because its atoms are heavy, so these shares needn't show which atom is held most loosely.", "In its harmonic spectrum, by frozen waves, a mode at Γ or on the zone's boundary is too soft, beside the calculation's noise, to be sure of its frequency or that it's real. Harmonic force constants are symmetric, but those from this crystal's frozen waves depart from that by up to 0.78 eV/Å², where under 0.01 is usual. So the waves' forces are unsound, perhaps because the electrons didn't keep one state as the atoms moved, and they don't show whether the crystal would distort. The same may have spoilt the numbers here.", "The remaining notes are on the crystal's structure and ground state.", "The ground state's Fermi level lies about 0.4 eV below a gap of about 2.6 eV, with 2 holes between them for every 30 atoms.", "The crystal comes out as a metal with its U, which suits insulators: a U favours moments, and an order of charges or orbitals that would open a gap can be missed."]}, "run_times": {"this_property": ["Drawing of randomly displaced supercells: 2 s on 4 vCPUs (AMD EPYC).", "r²SCAN+U single point, 45 runs (spin-polarised): from 1.9 min (90 atoms, 18 k-points) to 74 min (150 atoms, 36 k-points) on 16 vCPUs (AMD EPYC), summing to 7.6 h.", "r²SCAN+U single point (150 atoms, 36 k-points, spin-polarised): 44 min on 32 vCPUs (AMD EPYC).", "r²SCAN+U single point (150 atoms, 10 k-points, spin-polarised): 39 min on 16 vCPUs (AMD EPYC).", "r²SCAN+U single point, with its SCF unconverged, 2 runs (150 atoms, 20 k-points, spin-polarised): 93 min to 3.2 h each on 32 vCPUs (AMD EPYC).", "r²SCAN+U single point, out of memory (150 atoms, 20 k-points, spin-polarised): 18 s on 32 vCPUs (AMD EPYC).", "phono3py and FourPhonon, phonon Boltzmann transport with three-phonon scattering and randomly sampled four-phonon processes, after a fit of force constants to given forces (30 atoms, 147 three-phonon q-points): 4.2 min on 16 vCPUs (AMD EPYC).", "Together these used 309 vCPU-hours."]}}